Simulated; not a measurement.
{"series": "β-Hydride elimination from NEt2 in Zn(NEt2)Z, in the gas", "what_changes": "the ligand Z, which stays", "about": "These values are gathered from the members' own records, and the series may have further members that aren't given here. A pair of members is compared in the methods that have both. The methods disagree on it if two put it in opposite orders, each by more than any stated margin, and it's otherwise too close to tell if one is within that margin. Signs are counted likewise. A percentage is null where the mean size is within the margin. Agreement between methods doesn't show that they're right.", "quantities": [{"quantity": "the reaction's enthalpy at 298 K, in kJ/mol", "methods_and_checks": ["Single points, in Gaussian bases, on PBE0-D3(BJ) structures, with shared vibrational and spin–orbit terms. CCSD(T) is in a triple-zeta basis, with MP2's correction to quadruple zeta. A member may never have been made. The check that follows covers only the members that are marked as within it. On 16 measured enthalpies of reductive elimination (of H2, CH4, SiH4 or a halogen, mostly from groups 13 and 14), ωB97M-V is off by a mean of 11 kJ/mol (3.7%), and passes the marks that were set beforehand."], "members": [{"member": "ZnH(NEt2) (Z = H)", "ωB97M-V": 94.2, "PBE0-D3(BJ)": 104.9, "r²SCAN-D4": 103.4, "ωB97M(2)": 102.5, "CCSD(T)": 110.5}, {"member": "ZnMe(NEt2) (Z = Me)", "ωB97M-V": 91.0, "PBE0-D3(BJ)": 101.5, "r²SCAN-D4": 98.5, "ωB97M(2)": 98.7, "CCSD(T)": 104.8}, {"member": "ZnCl(NEt2) (Z = Cl)", "ωB97M-V": 79.2, "PBE0-D3(BJ)": 90.5, "r²SCAN-D4": 85.6, "ωB97M(2)": 87.5, "CCSD(T)": 96.3}, {"member": "Zn(NEt2)2 (Z = NEt2, diethylamido)", "ωB97M-V": 85.2, "PBE0-D3(BJ)": 94.8, "r²SCAN-D4": 89.4, "ωB97M(2)": 90.3, "CCSD(T)": 97.7}], "agreement": {"margin": 4.0, "all methods": {"on_each_member's_sign": {"agree": 4, "disagree": 0}, "on_each_pair's_order": {"agree": 4, "disagree": 0, "too_close_to_tell": 2}}, "PBE0-D3(BJ) against ωB97M-V": {"on_each_member's_sign": {"agree": 4, "disagree": 0}, "on_each_pair's_order": {"agree": 5, "disagree": 0, "too_close_to_tell": 1}, "mean_difference": 10.5, "mean_absolute_difference_as_percent_of_the_mean_size": 12.0, "mean_absolute_difference_in_changes_between_members_as_percent_of_their_mean_size": 10.4}, "r²SCAN-D4 against ωB97M-V": {"on_each_member's_sign": {"agree": 4, "disagree": 0}, "on_each_pair's_order": {"agree": 4, "disagree": 0, "too_close_to_tell": 2}, "mean_difference": 6.82, "mean_absolute_difference_as_percent_of_the_mean_size": 7.8, "mean_absolute_difference_in_changes_between_members_as_percent_of_their_mean_size": 31.7}, "ωB97M(2) against ωB97M-V": {"on_each_member's_sign": {"agree": 4, "disagree": 0}, "on_each_pair's_order": {"agree": 4, "disagree": 0, "too_close_to_tell": 2}, "mean_difference": 7.35, "mean_absolute_difference_as_percent_of_the_mean_size": 8.4, "mean_absolute_difference_in_changes_between_members_as_percent_of_their_mean_size": 20.1}, "CCSD(T) against ωB97M-V": {"on_each_member's_sign": {"agree": 4, "disagree": 0}, "on_each_pair's_order": {"agree": 4, "disagree": 0, "too_close_to_tell": 2}, "mean_difference": 14.9, "mean_absolute_difference_as_percent_of_the_mean_size": 17.1, "mean_absolute_difference_in_changes_between_members_as_percent_of_their_mean_size": 32.1}}}, {"quantity": "the saddle point's enthalpy over the separate reactants at 298 K, in kJ/mol", "methods_and_checks": ["Single points, in Gaussian bases, on PBE0-D3(BJ) structures, with shared vibrational and spin–orbit terms. CCSD(T) is in a triple-zeta basis, with MP2's correction to quadruple zeta. A member may never have been made. The check that follows covers only the members that are marked as within it. A check on 9 measured activation energies (of β-hydride elimination from alkyls of B, Al and Ga, and of the decay of SiH4, Si2H6 and GeH4) missed its marks, as only 5 gave a saddle in PBE0. With ωB97M-V added for such saddles, 9 of the same cases give one, and ωB97M-V is off by a mean of 10 kJ/mol (6.3%), and most on Si2H6, whose saddle lies under its products. Its changes between like molecules are 83% off, and too few are clear for a verdict."], "members": [{"member": "ZnH(NEt2) (Z = H)", "ωB97M-V": 166.4, "PBE0-D3(BJ)": 163.5, "r²SCAN-D4": 152.5, "ωB97M(2)": 168.7, "CCSD(T)": 163.2}, {"member": "ZnMe(NEt2) (Z = Me)", "ωB97M-V": 170.0, "PBE0-D3(BJ)": 166.6, "r²SCAN-D4": 155.8, "ωB97M(2)": 171.9, "CCSD(T)": 166.7}, {"member": "ZnCl(NEt2) (Z = Cl)", "ωB97M-V": 176.6, "PBE0-D3(BJ)": 174.1, "r²SCAN-D4": 165.2, "ωB97M(2)": 178.9, "CCSD(T)": 172.3}, {"member": "Zn(NEt2)2 (Z = NEt2, diethylamido)", "ωB97M-V": 177.5, "PBE0-D3(BJ)": 175.0, "r²SCAN-D4": 165.5, "ωB97M(2)": 179.3, "CCSD(T)": 175.4}], "agreement": {"margin": 4.0, "all methods": {"on_each_member's_sign": {"agree": 4, "disagree": 0}, "on_each_pair's_order": {"agree": 4, "disagree": 0, "too_close_to_tell": 2}}, "PBE0-D3(BJ) against ωB97M-V": {"on_each_member's_sign": {"agree": 4, "disagree": 0}, "on_each_pair's_order": {"agree": 4, "disagree": 0, "too_close_to_tell": 2}, "mean_difference": -2.83, "mean_absolute_difference_as_percent_of_the_mean_size": 1.6, "mean_absolute_difference_in_changes_between_members_as_percent_of_their_mean_size": 7.8}, "r²SCAN-D4 against ωB97M-V": {"on_each_member's_sign": {"agree": 4, "disagree": 0}, "on_each_pair's_order": {"agree": 4, "disagree": 0, "too_close_to_tell": 2}, "mean_difference": -12.9, "mean_absolute_difference_as_percent_of_the_mean_size": 7.5, "mean_absolute_difference_in_changes_between_members_as_percent_of_their_mean_size": 25.8}, "ωB97M(2) against ωB97M-V": {"on_each_member's_sign": {"agree": 4, "disagree": 0}, "on_each_pair's_order": {"agree": 4, "disagree": 0, "too_close_to_tell": 2}, "mean_difference": 2.08, "mean_absolute_difference_as_percent_of_the_mean_size": 1.2, "mean_absolute_difference_in_changes_between_members_as_percent_of_their_mean_size": 4.8}, "CCSD(T) against ωB97M-V": {"on_each_member's_sign": {"agree": 4, "disagree": 0}, "on_each_pair's_order": {"agree": 4, "disagree": 0, "too_close_to_tell": 2}, "mean_difference": -3.23, "mean_absolute_difference_as_percent_of_the_mean_size": 1.9, "mean_absolute_difference_in_changes_between_members_as_percent_of_their_mean_size": 16.8}}}]}